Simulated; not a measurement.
{"formula": "Pd8Cu3Au8", "space_group": "P-1", "property": "Bader charges", "method": {"name": "r²SCAN, with Bader's analysis of the density", "program": "our DFT code", "known_error": "In our tests on over 100 crystals, our DFT code's and VASP's mean charges of an element differed by 0.01 e in the median, and by about 0.3 e at most, in perchlorates, where our DFT code's match a calculation with all the electrons."}, "notes": ["Sites are numbered by element in the order of the structure's list, and are given only where an element's atoms differ by 0.05 e or more.", "A Bader charge is not an oxidation state: in a salt it's usually smaller, and in an alloy it also counts how the atoms share the space.", "Our own script averages the atoms' charges, and gives any maximum of the density on a bond between two like atoms of a non-metal or metalloid to those atoms.", "Electrons between the atoms, as in an electride, count as an atom's unless the density has a maximum there.", "The values leave out spin–orbit coupling."], "structure": {"cell": {"a": 6.151, "b": 6.308, "c": 8.47, "alpha": 107.34, "beta": 95.05, "gamma": 106.83}, "sites": [["Pd", "2i", 0.2033, 0.6874, 0.0523], ["Pd", "2i", 0.3168, 0.5246, 0.581], ["Pd", "2i", 0.36, 0.9534, 0.8462], ["Pd", "2i", 0.4796, 0.7879, 0.3643], ["Cu", "1a", 0, 0, 0], ["Cu", "2i", 0.1598, 0.2647, 0.7922], ["Au", "2i", 0.0493, 0.4248, 0.2589], ["Au", "2i", 0.108, 0.8444, 0.5268], ["Au", "2i", 0.2606, 0.0984, 0.3084], ["Au", "2i", 0.42, 0.3657, 0.0997]], "relaxed_in": "r²SCAN", "starting_structure": "a calculated one from the Alexandria database"}, "values": {"mean_charges_e": {"Pd": 0.0, "Cu": 0.37, "Au": -0.14}, "charges_of_unlike_sites_e": {"Pd1": -0.03, "Pd2": 0.03, "Pd3": -0.02, "Pd4": 0.01, "Au1": -0.14, "Au2": -0.11, "Au3": -0.14, "Au4": -0.16}, "mean_basin_volumes_Å3": {"Pd": 15.3, "Cu": 11.5, "Au": 17.3}}, "ground_state": {"method": "r²SCAN", "program": "our DFT code", "energy_above_hull_meV_per_atom": 32, "magnetic_order": "none"}, "run_times": {"this_property": ["Our DFT code, r²SCAN single point with Bader charges (19 atoms, 336 k-points): 77 s on 16 vCPUs (Intel Xeon)."]}}